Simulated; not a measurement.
{"formula": "MgCdZn2S4", "space_group": "I-42m", "property": "lattice thermal conductivity", "of": {"temperature_K": 600}, "method": {"name": "the phonons' Boltzmann equation with three-phonon, four-phonon and isotope scattering, and wave-like tunnelling between branches, on forces from r²SCAN", "program": "The DFT code, phono3py 4.13 and FourPhonon 1.3, with our own scripts for the force constants", "known_error": "In our tests near 300 K, some in PBEsol, crystals that were too anharmonic for this method or had imaginary modes came out at 0.3 to 4 times the measured value."}, "notes": ["Mg and Cd are ordered here on sites with like surroundings, over which a real sample may mix them at random. The conductivity is the ordered model's. Scattering by disorder is left out, so the disordered alloy's may be several times lower, above all where it mixes unlike masses.", "Wavevectors q are in the reciprocal axes of the conventional cell.", "The remaining notes are on the crystal's structure and ground state.", "The gap in r²SCAN is typically 20 to 30% too narrow, by our tests."], "caution": "Some of these results are doubtful; see the notes after them.", "structure": {"cell": {"a": 5.55, "c": 11.262}, "sites": [["Mg", "2a", 0, 0, 0], ["Cd", "2b", 0, 0, 0.5], ["Zn", "4d", 0, 0.5, 0.25], ["S", "8i", 0.2425, 0.2425, 0.1347]], "relaxed_in": "r²SCAN", "starting_structure": "a calculated one from the Alexandria database"}, "values": {"conductivity_W_per_m_K": null}, "ground_state": {"method": "r²SCAN", "program": "dft", "energy_above_hull_meV_per_atom": 25, "magnetic_order": "none"}, "notes_on_the_results": {"notes": ["The conductivity isn't settled, since in displacements as large as thermal motion's at 600 K the cubic forces are 30.4% of the harmonic ones, and we trust force constants of the lattice at rest only up to 30%. Its phonons' widths are on average 3.2% of their frequencies. The fitted force constants give no imaginary phonon.", "The solution itself came to 4.81 W/(m K), as a mean over directions. That and the figures below may be far off, and count as no values. In our tests, crystals that were too anharmonic mostly came out at 0.4 to 0.9 times their measured conductivities, but CuI at 4 times. The force constants were fitted to the forces in 140 randomly displaced supercells, with Born charges found by perturbation theory with r²SCAN.", "By direction, the solution came to 4.98 W/(m K) in the plane of a and b, and 4.45 along c.", "The heat capacity is 1.86 MJ/(m³ K). In displacements as large as classical thermal motion's, the cubic forces are 30% of the harmonic ones. The strongest bonds set that figure, which says little of a loosely held atom. Over all the modes, most of which carry little heat, the phonons' widths are on average 3.2% of their frequencies. Four-phonon collisions make 23% of the scattering of those that carry the heat.", "Half of the heat is carried by phonons below 39 cm⁻¹, and nine tenths below 92, in a spectrum that reaches 400 and whose widest gap runs from 226 to 261. Half is carried by free paths of over 86 nm, in modes that hold 0.47% of the heat capacity. Half is carried by phonons that are faster than 2.5 km/s, and half by those that live longer than 32 ps. These medians follow whichever modes still carry the heat, so more scattering can raise them.", "By frequency, in steps of 20 cm⁻¹ from zero, the shares of the heat are 17, 33, 33, 4, 3, 3 and 2%, with 3% above 140. By branch, counted from the lowest at each wavevector, the first 6 carry 34, 30, 23, 1, 2 and 1%, and the other 18 together 9%.", "These are the 8 modes with the largest shares of the heat on this mesh of 1,210 wavevectors, each with its number of equivalent wavevectors, its frequency, speed and lifetime, and their joint share: branch 3 at q = (1/11, 0, 0), ×4, 26 cm⁻¹, 4.7 km/s, 83 ps, 5.5%; branch 1 at q = (1/11, 0, 0), ×4, 15 cm⁻¹, 2.7 km/s, 240 ps, 5.4%; branch 2 at q = (1/11, 0, 0), ×4, 16 cm⁻¹, 2.9 km/s, 200 ps, 4.8%; branch 3 at q = (1/11, 0, 1/5), ×8, 41 cm⁻¹, 4.8 km/s, 32 ps, 4.0%; branch 3 at q = (0, 0, 1/5), ×2, 30 cm⁻¹, 4.9 km/s, 76 ps, 3.1%; branch 3 at q = (1/11, 1/11, 1/5), ×8, 53 cm⁻¹, 4.7 km/s, 25 ps, 2.6%; branch 1 at q = (1/11, 0, 1/5), ×8, 17 cm⁻¹, 2.1 km/s, 100 ps, 2.4%; branch 3 at q = (1/11, 1/11, 0), ×4, 40 cm⁻¹, 4.9 km/s, 37 ps, 2.3%. The modes nearest Γ also stand for the longer waves that the mesh misses, so their shares, and those of the lowest frequencies, depend on the mesh. The four-phonon rates are sampled at random, so the lifetime and share of a mode that is scattered mostly that way can be far off.", "It would be 31% higher without four-phonon scattering, 1% higher with one isotope of each element, and the same by relaxation times, which treat every collision as resisting the flow. Tunnelling between modes gives 3% of it, or 0.17 W/(m K), which is left out of the shares of the heat above. Our own correction for the longest sound waves, which phono3py's mesh samples poorly, gives 15% of the conductivity. In grains of 100 nm, whose walls scatter every phonon, it is 2.54 W/(m K), or 53% as much. Of the heat in those grains, tunnelling aside, half is carried below 50 cm⁻¹ and nine tenths below 123, and the lowest three branches carry 74%. With the bulk crystal's tunnelling, the conductivity within such a grain is 2.68 W/(m K) along a, 2.68 along b and 2.27 along c. Tunnelling isn't calculated again for the mean values without four-phonon scattering, with one isotope of each element and in grains, but is held at 0.17 W/(m K).", "By the fitted force constants, the lowest optical mode at Γ is 77 cm⁻¹, moving the atoms mostly perpendicular to c, with 48% of its kinetic energy on Cd, 37% on Zn and 14% on S; and the lowest mode of the waves that double the cell, at q = (1/2, 1/2, 0), is 55 cm⁻¹, with 67% of its kinetic energy on Cd, 17% on S and 15% on Zn.", "A separate calculation of its harmonic spectrum, by frozen waves, found no imaginary mode at its own wavevectors."]}, "run_times": {"this_property": ["Drawing of randomly displaced supercells: 1 s on 4 vCPUs (AMD EPYC).", "r²SCAN single point, 66 runs: from 8 s (40 atoms, 12 k-points) to 32 s (40 atoms, 9 k-points) on 16 vCPUs, summing to 14 min.", "r²SCAN single point, 78 runs: from 10 s (24 atoms, 9 k-points) to 33 s (32 atoms, 12 k-points) on 4 vCPUs (AMD EPYC), summing to 30 min.", "r²SCAN DFPT permittivity and Born charges with their ground state (8 atoms, 5×5×5 k-mesh, further k-points of its own for the field's response): 18 s on 16 vCPUs (Intel Xeon).", "phono3py and FourPhonon, phonon Boltzmann transport with three-phonon scattering and randomly sampled four-phonon processes, after a fit of force constants to given forces (8 atoms, 1,210 three-phonon q-points): 2.6 min on 16 vCPUs (AMD EPYC).", "Together these used 6.6 vCPU-hours."]}}